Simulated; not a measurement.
{"material": "amorphous SiO₂/largely crystalline HfO₂ with an oxide layer of 50% Ta and 50% W, at 3.6×10¹⁴ cations/cm²", "family": "thinner and thicker dipole layers between amorphous silica and largely crystalline hafnia", "design": {"dopant": "W", "codopant": "Ta", "share": 50, "cations": 4}, "added_cations_1e14_per_cm2": {"Ta": 1.81, "W": 1.81}, "method": "Learned potentials made this structure. NEP89 quenched the two films, and PET-MAD relaxed them, and then, with every mass set to 25 u, melted the middle of the stack at 5000 K, held it at 3200 K for 4.5 ps, cooled it to 1400 K in 9 ps and then to 100 K, and relaxed it. r²SCAN at 500 eV (PAW, Γ point, dipole correction) then relaxed it for up to 12 steps, towards 0.12 eV/Å. Atoms tagged 0 stayed where the potentials put them, and those tagged 2 moved as one body. The undoped stacks' and crystalline oxides' values were calculated beforehand in the DFT code, with the same PAW files. A threshold shift is the vacuum step of a blank, which is the same stack with a layer of HfO₂, less this stack's. The blank's layer has as many cations as this one. What HSE06 adds to the blank is taken from a blank with eight. No cell was tested for whether bonds still join the silica to the hafnia.", "check_against_measurements": "At this dose the method failed its check. With La, Al and Y, mean shifts from the blank were 0.165 V off, where predicting no shift gives 0.166, though the three came out in the measured order. From the stack with no layer, which wasn't the check's zero, they were 0.05 V off. The measured values were interpolated or scaled from other doses, and the other elements and quantities are unchecked at this one. Measured with Ta alone, in other stacks: about +0.1 V from a cap of unknown dose (Sato et al., VLSI Symposium 2008). No measured shift was compared for W.", "limits": "There is no silicon channel, gate metal or fixed charge, and the layer was put at the interface by hand. The potentials have no explicit long-range electrostatics. PET-MAD's energies favour large dipoles more than r²SCAN's do, so it probably exaggerates differences between layers. The slab's free faces can set its gap. The melt's height is fixed by an assumed volume for each oxide, which the added thickness mostly repeats.", "note": "This is one small glass. Its step scatters from glass to glass by 0.6 to 1.2 V, depending on the layer, so only the mean of many is a prediction. A state's shares are as the DFT code divides it among the atoms, and another division would give other shares.", "zero_of_the_shifts": "The blank only adds HfO₂ to HfO₂, which should shift nothing, yet its vacuum step lies 0.21 ± 0.05 V from that of the stack with no layer, for an unknown cause. So the zero of these shifts is unsure by about that much, and those from the blank were mostly more negative than the measured ones. This layer's mean shift is negative from the blank and positive from the stack with no layer, so the calculation doesn't show which way it moves a threshold.", "threshold_shift_of_all_cells_V": {"mean": -0.165, "standard_error": 0.078, "cells": 126, "mean_from_the_stack_with_no_layer": 0.047}, "r2SCAN": {"vacuum_step_hafnia_less_silica_eV": -1.324, "slab_gap_eV": 3.13, "highest_filled_state_shares": {"Si": 0.0, "O": 0.96, "Hf": 0.04, "Ta": 0.0, "W": 0.0}, "lowest_empty_state_shares": {"Si": 0.01, "O": 0.39, "Hf": 0.09, "Ta": 0.0, "W": 0.52}, "threshold_shift_V": -0.078, "largest_force_left_eV_per_angstrom": 0.079, "dopants": {"Ta": {"effective_coordination_number": 4.66, "oxygen_bond_angstrom": 1.904, "share_of_its_oxygens_on_Si": 0.4, "share_of_its_oxygens_on_Hf": 0.6}, "W": {"effective_coordination_number": 4.58, "oxygen_bond_angstrom": 1.838, "share_of_its_oxygens_on_Si": 0.2, "share_of_its_oxygens_on_Hf": 0.7}}, "Si_O_Si_bridges": 43, "oxygens_on_one_Si": 10, "O_O_bonds": 0}, "structure_from_the_learned_potentials": {"cell_angstrom": [10.5, 10.5, 29.0], "elements": "Si O O Si Si Si Si O O Si Si O Si O O O O O O Si O O Si O O O O Si O Si O Si O O O O O O Si O O O Si O Si O Si Si O Si O Si Si O O Si O O O O O O O Si O Si O O O O O O O O O Hf Hf Hf O O O Hf O Hf O Hf O Hf Hf Hf O O O Hf O O Hf Hf O O Hf Hf O O O Hf O O Hf O O Hf O O O O O Hf Hf O O Hf O O Hf O O Hf Hf O O O O O O O O O O O Hf O O O O O O O O O O O O O O Ta W Ta W", "tags": "000110000011010101110110011001011111011101001111100011011110010010101010121212222212222122112112112121211122111211212122112212222111211211211122111111111111111", "positions_angstrom": [[0.76, 0.581, 6.188], [4.452, 4.374, 8.353], [8.65, 3.185, 7.076], [3.886, 3.492, 12.429], [10.0, 5.034, 10.691], [4.683, 7.5, 6.887], [5.706, 1.906, 6.28], [0.191, 9.733, 6.894], [2.17, 0.05, 5.535], [8.631, 1.666, 6.487], [6.148, 7.056, 10.849], [4.596, 6.786, 10.522], [9.533, 9.768, 8.037], [0.622, 4.912, 14.25], [4.379, 6.017, 6.274], [0.773, 4.406, 11.535], [1.183, 1.844, 7.113], [1.586, 0.562, 10.993], [8.776, 4.843, 11.715], [6.682, 3.443, 14.03], [5.341, 3.475, 6.015], [5.667, 10.135, 9.603], [7.987, 5.721, 12.825], [3.704, 10.429, 7.79], [3.813, 7.754, 8.243], [3.998, 10.073, 11.686], [10.371, 6.622, 10.47], [9.352, 4.511, 7.68], [2.787, 3.875, 6.377], [1.431, 5.133, 12.85], [4.206, 8.718, 5.896], [0.995, 8.406, 15.96], [10.197, 9.961, 9.491], [8.946, 6.813, 13.48], [5.352, 4.061, 17.715], [6.424, 0.581, 11.955], [7.197, 1.58, 5.737], [6.18, 8.521, 11.477], [3.267, 4.282, 9.464], [6.626, 6.124, 12.046], [8.646, 0.603, 7.73], [3.968, 3.942, 10.872], [1.56, 3.396, 7.324], [2.054, 3.38, 8.869], [3.303, 7.135, 9.634], [2.889, 4.528, 13.153], [0.942, 7.563, 11.269], [3.121, 0.884, 11.281], [2.178, 8.07, 10.324], [7.62, 7.162, 8.036], [9.89, 1.242, 5.494], [4.726, 0.668, 8.82], [5.556, 9.942, 11.221], [3.251, 2.0, 12.437], [8.622, 8.436, 8.033], [0.162, 10.326, 10.984], [7.102, 6.862, 9.547], [3.828, 1.44, 9.919], [5.263, 3.488, 13.261], [9.582, 4.357, 9.276], [0.354, 4.46, 7.045], [0.268, 8.929, 11.815], [4.675, 0.869, 5.56], [4.265, 4.461, 6.729], [9.594, 0.81, 11.718], [3.661, 10.243, 6.165], [2.535, 5.729, 9.484], [8.454, 5.859, 7.451], [1.51, 6.717, 12.529], [5.608, 1.663, 7.897], [7.432, 4.856, 14.069], [6.298, 7.531, 7.148], [4.882, 5.044, 19.894], [6.528, 1.577, 23.504], [6.892, 10.134, 19.17], [5.09, 1.576, 21.978], [9.584, 0.953, 16.22], [10.345, 5.071, 21.974], [6.202, 10.325, 21.691], [8.972, 5.07, 23.442], [3.676, 6.831, 21.498], [10.34, 1.575, 21.975], [10.072, 5.174, 19.735], [5.087, 8.577, 21.983], [3.674, 10.329, 21.495], [7.675, 10.324, 23.076], [8.934, 3.316, 21.49], [4.13, 6.792, 19.198], [7.678, 6.824, 23.076], [7.678, 3.321, 23.074], [7.814, 1.565, 17.243], [10.5, 7.164, 16.192], [3.716, 8.581, 23.456], [0.501, 6.862, 18.299], [8.922, 7.336, 18.532], [8.928, 6.826, 21.491], [8.26, 1.02, 19.225], [4.75, 10.4, 19.017], [1.276, 8.576, 23.503], [7.312, 2.841, 19.205], [2.425, 6.826, 23.08], [4.223, 3.202, 19.252], [6.211, 3.324, 21.682], [2.289, 3.009, 15.84], [5.121, 1.613, 19.994], [0.8, 10.163, 18.931], [0.961, 3.323, 21.683], [6.533, 5.072, 23.503], [0.437, 3.5, 18.919], [10.228, 2.349, 14.924], [8.158, 9.231, 12.845], [2.427, 3.323, 23.077], [0.728, 4.925, 17.371], [7.664, 2.397, 13.346], [0.954, 6.825, 21.69], [4.664, 8.584, 19.876], [0.952, 10.327, 21.689], [8.023, 5.993, 19.52], [2.423, 10.327, 23.08], [8.968, 8.576, 23.446], [6.58, 3.099, 15.624], [2.84, 1.323, 16.85], [3.718, 1.576, 23.452], [3.683, 3.322, 21.494], [8.887, 8.49, 14.516], [6.203, 6.826, 21.692], [1.281, 5.073, 23.503], [10.339, 8.576, 21.976], [5.094, 5.073, 21.979], [0.074, 9.542, 15.237], [0.929, 0.732, 17.111], [6.472, 6.993, 18.79], [8.924, 10.326, 21.489], [2.769, 0.114, 18.713], [0.29, 8.488, 19.84], [6.528, 8.575, 23.506], [10.313, 1.53, 19.73], [2.24, 6.363, 19.075], [1.275, 1.579, 23.504], [9.997, 2.848, 17.316], [7.319, 8.596, 17.856], [2.335, 2.984, 18.721], [3.722, 5.074, 23.448], [8.968, 1.57, 23.448], [5.38, 9.364, 17.29], [2.404, 8.087, 15.237], [8.394, 0.229, 14.762], [9.265, 10.154, 18.042], [3.52, 10.364, 15.747], [4.588, 1.683, 17.696], [7.671, 8.276, 16.003], [5.147, 8.175, 14.679], [1.356, 8.663, 17.551], [7.966, 4.841, 17.685], [4.085, 7.183, 17.183], [8.104, 0.596, 12.865], [4.115, 8.571, 15.955], [0.628, 3.776, 15.748], [6.969, 3.382, 17.431]]}, "structure_after_r2SCAN": {"cell_angstrom": [10.5, 10.5, 29.0], "elements": "Si O O Si Si Si Si O O Si Si O Si O O O O O O Si O O Si O O O O Si O Si O Si O O O O O O Si O O O Si O Si O Si Si O Si O Si Si O O Si O O O O O O O Si O Si O O O O O O O O O Hf Hf Hf O O O Hf O Hf O Hf O Hf Hf Hf O O O Hf O O Hf Hf O O Hf Hf O O O Hf O O Hf O O Hf O O O O O Hf Hf O O Hf O O Hf O O Hf Hf O O O O O O O O O O O Hf O O O O O O O O O O O O O O Ta W Ta W", "tags": "000110000011010101110110011001011111011101001111100011011110010010101010121212222212222122112112112121211122111211212122112212222111211211211122111111111111111", "positions_angstrom": [[0.76, 0.581, 6.188], [4.452, 4.374, 8.353], [8.65, 3.185, 7.076], [3.862, 3.504, 12.441], [10.014, 5.019, 10.688], [4.683, 7.5, 6.887], [5.706, 1.906, 6.28], [0.191, 9.733, 6.894], [2.17, 0.05, 5.535], [8.631, 1.666, 6.487], [6.146, 7.029, 10.839], [4.605, 6.742, 10.495], [9.533, 9.768, 8.037], [0.538, 4.765, 14.243], [4.379, 6.017, 6.274], [0.779, 4.378, 11.529], [1.183, 1.844, 7.113], [1.62, 0.529, 10.979], [8.785, 4.806, 11.704], [6.654, 3.425, 14.048], [5.341, 3.475, 6.015], [5.639, 10.081, 9.565], [7.976, 5.672, 12.798], [3.704, 10.429, 7.79], [3.813, 7.754, 8.243], [4.037, 10.092, 11.705], [10.382, 6.608, 10.485], [9.352, 4.511, 7.68], [2.787, 3.875, 6.377], [1.384, 5.081, 12.884], [4.206, 8.718, 5.896], [0.801, 8.17, 16.018], [10.205, 9.962, 9.488], [8.894, 6.804, 13.443], [5.181, 3.83, 17.771], [6.48, 0.583, 11.829], [7.197, 1.58, 5.737], [6.149, 8.488, 11.485], [3.266, 4.282, 9.462], [6.617, 6.076, 12.024], [8.646, 0.603, 7.73], [3.947, 3.957, 10.885], [1.56, 3.396, 7.324], [2.054, 3.38, 8.869], [3.307, 7.121, 9.63], [2.862, 4.521, 13.186], [0.947, 7.537, 11.308], [3.143, 0.884, 11.286], [2.206, 8.033, 10.385], [7.62, 7.162, 8.036], [9.89, 1.242, 5.494], [4.726, 0.668, 8.82], [5.571, 9.921, 11.184], [3.235, 2.008, 12.439], [8.622, 8.436, 8.033], [0.186, 10.313, 10.979], [7.117, 6.862, 9.549], [3.858, 1.45, 9.931], [5.234, 3.498, 13.287], [9.582, 4.357, 9.276], [0.354, 4.46, 7.045], [0.281, 8.92, 11.815], [4.675, 0.869, 5.56], [4.265, 4.461, 6.729], [9.642, 0.819, 11.72], [3.661, 10.243, 6.165], [2.527, 5.726, 9.457], [8.454, 5.859, 7.451], [1.441, 6.676, 12.591], [5.608, 1.663, 7.897], [7.445, 4.815, 14.055], [6.298, 7.531, 7.148], [4.643, 4.859, 19.936], [6.257, 1.402, 23.559], [6.641, 9.936, 19.233], [4.818, 1.401, 22.033], [9.35, 0.84, 16.273], [10.074, 4.896, 22.029], [5.931, 10.15, 21.746], [8.701, 4.895, 23.497], [3.405, 6.656, 21.554], [10.069, 1.4, 22.03], [9.837, 5.0, 19.795], [4.816, 8.402, 22.039], [3.403, 10.154, 21.551], [7.404, 10.149, 23.131], [8.663, 3.141, 21.546], [3.931, 6.621, 19.235], [7.407, 6.648, 23.131], [7.407, 3.146, 23.129], [7.564, 1.363, 17.283], [10.371, 6.887, 16.276], [3.445, 8.406, 23.511], [0.3, 6.671, 18.357], [8.719, 7.188, 18.569], [8.657, 6.651, 21.546], [8.011, 0.808, 19.295], [4.518, 10.218, 19.034], [1.005, 8.401, 23.558], [7.111, 2.63, 19.26], [2.154, 6.651, 23.136], [3.974, 3.016, 19.287], [5.94, 3.149, 21.738], [2.057, 2.849, 15.9], [4.85, 1.427, 20.044], [0.562, 9.984, 18.986], [0.69, 3.148, 21.738], [6.262, 4.897, 23.559], [0.174, 3.321, 18.953], [10.05, 2.201, 14.957], [8.146, 9.232, 12.755], [2.156, 3.148, 23.132], [0.535, 4.712, 17.456], [7.604, 2.352, 13.363], [0.683, 6.65, 21.745], [4.394, 8.42, 19.923], [0.681, 10.152, 21.745], [7.789, 5.894, 19.577], [2.152, 10.152, 23.135], [8.697, 8.401, 23.501], [6.567, 3.106, 15.649], [2.575, 1.138, 16.903], [3.447, 1.401, 23.507], [3.412, 3.147, 21.55], [8.699, 8.461, 14.484], [5.932, 6.652, 21.747], [1.01, 4.898, 23.558], [10.068, 8.401, 22.031], [4.823, 4.898, 22.034], [-0.106, 9.312, 15.29], [0.658, 0.584, 17.181], [6.261, 6.89, 18.838], [8.653, 10.151, 21.544], [2.522, -0.07, 18.758], [0.061, 8.316, 19.901], [6.257, 8.4, 23.561], [10.053, 1.341, 19.772], [2.045, 6.187, 19.116], [1.004, 1.404, 23.56], [9.712, 2.717, 17.327], [7.162, 8.469, 17.858], [2.074, 2.784, 18.797], [3.45, 4.9, 23.503], [8.697, 1.395, 23.504], [5.184, 9.211, 17.306], [2.216, 7.868, 15.3], [8.266, 0.144, 14.724], [8.996, 9.955, 18.077], [3.27, 10.168, 15.824], [4.315, 1.506, 17.739], [7.508, 8.194, 15.993], [4.951, 8.003, 14.71], [1.116, 8.496, 17.605], [7.761, 4.706, 17.816], [3.909, 7.007, 17.226], [8.108, 0.593, 12.806], [3.923, 8.39, 15.997], [0.424, 3.65, 15.767], [6.819, 3.218, 17.494]]}, "run_times": ["melt and quench of 2 cells with the learned potential PET-MAD, 64 runs (159 atoms): 2,509 to 5,052 s each on 4 vCPUs (AMD EPYC, Intel Xeon).", "r²SCAN relaxation, 128 runs (159 atoms): 104 to 680 s each on 16 vCPUs (AMD EPYC, Intel Xeon).", "HSE06 single point, 4 runs (159 atoms): 399 to 726 s each on 16 vCPUs (AMD EPYC)."]}